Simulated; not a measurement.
{"formula": "Sr2NdCu2NbO8", "space_group": "I4/mcm", "property": "infrared spectrum", "method": {"name": "r²SCAN, from the harmonic vibrations at Γ and the Born charges, with those charges from Berry phases, and with the electronic permittivity in HSE06", "program": "our DFT code", "known_error": "In our tests of r²SCAN on 200 measured infrared and Raman lines of 41 crystals, half of the frequencies were within 1.6% and nine in ten within 7%, soft ones worst, but no intensity was compared with a measurement; none of those tests used our PAW files with 4f in the core or was on a magnet."}, "notes": ["In our tests HSE06's electronic permittivity was 5% below the measured one in MnO, and 7 to 25% below PBEsol+U's in four oxides.", "By symmetry, the optical modes are 6A1g + 2B1g + 5B2g + 11Eg, seen in Raman spectra alone; 7A2u + 13Eu, seen in infrared spectra alone; and 4A1u + 4A2g + 4B1u + B2u, seen in neither.", "Only a few kinds of bond are examined in naming a mode's motion, so it may also stretch others.", "The lines are at their harmonic, transverse frequencies, and a negative one is imaginary. Stability away from Γ wasn't calculated. Intensities are areas, averaged over directions and for a mole of the formula as it's written. A relative one has the largest as 100, and is null where symmetry forbids the line. Brackets give the direction of the field that is absorbed. Only the main shares of the kinetic energy are given.", "The remaining notes are on the crystal's structure and ground state.", "Nd is calculated as trivalent, with its 4f electrons held in the core, so their moment and levels are left out. Its PAW file is pslibrary's, regenerated with an added f projector that was set by agreement with VASP.", "r²SCAN can choose the wrong magnetic order, or give one to a crystal that really has none."], "caution": "Some of these results are doubtful; see the notes after them.", "values": {"infrared_active_lines": 20, "strongest_line_cm-1": null, "as_calculated_for_the_unstable_structure": {"strongest_line_cm-1": null, "its_intensity_km_per_mol": null, "total_intensity_km_per_mol": 15615, "highest_polar_longitudinal_frequency_cm-1": 760, "lines": [{"frequency_cm-1": -100, "symmetry": "Eu (⊥ c)", "relative_intensity": 100, "raman_active": false, "kinetic_energy": "Nb 50%, O 46%", "motion": "stretches Nb–O"}, {"frequency_cm-1": 61, "symmetry": "Eg", "relative_intensity": null, "raman_active": true, "kinetic_energy": "O 85%"}, {"frequency_cm-1": 76, "symmetry": "Eu (⊥ c)", "relative_intensity": 7, "raman_active": false, "kinetic_energy": "Nd 37%, O 33%"}, {"frequency_cm-1": 81, "symmetry": "Eg", "relative_intensity": null, "raman_active": true, "kinetic_energy": "Sr 81%"}, {"frequency_cm-1": 97, "symmetry": "B2g", "relative_intensity": null, "raman_active": true, "kinetic_energy": "Sr 63%, Nd 36%"}, {"frequency_cm-1": 102, "symmetry": "Eu (⊥ c)", "relative_intensity": 3, "raman_active": false, "kinetic_energy": "Sr 55%, Nb 23%, O 17%"}, {"frequency_cm-1": 113, "symmetry": "Eu (⊥ c)", "relative_intensity": 2, "raman_active": false, "kinetic_energy": "Sr 92%"}, {"frequency_cm-1": 117, "symmetry": "B1u", "relative_intensity": null, "raman_active": false, "kinetic_energy": "Sr 100%"}, {"frequency_cm-1": 125, "symmetry": "Eg", "relative_intensity": null, "raman_active": true, "kinetic_energy": "Sr 91%"}, {"frequency_cm-1": 129, "symmetry": "A1g", "relative_intensity": null, "raman_active": true, "kinetic_energy": "O 99%"}, {"frequency_cm-1": 135, "symmetry": "A2u (∥ c)", "relative_intensity": 1, "raman_active": false, "kinetic_energy": "Sr 35%, Cu 30%"}, {"frequency_cm-1": 140, "symmetry": "A2u (∥ c)", "relative_intensity": 11, "raman_active": false, "kinetic_energy": "O 28%, Nb 28%, Sr 27%"}, {"frequency_cm-1": 143, "symmetry": "Eg", "relative_intensity": null, "raman_active": true, "kinetic_energy": "Nd 69%, Cu 22%"}, {"frequency_cm-1": 146, "symmetry": "Eg", "relative_intensity": null, "raman_active": true, "kinetic_energy": "Cu 52%, Nd 23%, O 16%"}, {"frequency_cm-1": 151, "symmetry": "A1g", "relative_intensity": null, "raman_active": true, "kinetic_energy": "Cu 96%"}, {"frequency_cm-1": 151, "symmetry": "B2g", "relative_intensity": null, "raman_active": true, "kinetic_energy": "Nd 63%, Sr 36%"}, {"frequency_cm-1": 153, "symmetry": "Eu (⊥ c)", "relative_intensity": 0, "raman_active": false, "kinetic_energy": "O 74%, Nb 18%"}, {"frequency_cm-1": 160, "symmetry": "A1u", "relative_intensity": null, "raman_active": false, "kinetic_energy": "Cu 95%"}, {"frequency_cm-1": 162, "symmetry": "Eu (⊥ c)", "relative_intensity": 2, "raman_active": false, "kinetic_energy": "Cu 44%, Nd 31%, O 21%"}, {"frequency_cm-1": 165, "symmetry": "A1g", "relative_intensity": null, "raman_active": true, "kinetic_energy": "Sr 97%"}, {"frequency_cm-1": 173, "symmetry": "A2g", "relative_intensity": null, "raman_active": false, "kinetic_energy": "Cu 100%"}, {"frequency_cm-1": 196, "symmetry": "A2u (∥ c)", "relative_intensity": 6, "raman_active": false, "kinetic_energy": "Cu 48%, Nd 30%"}, {"frequency_cm-1": 200, "symmetry": "B1u", "relative_intensity": null, "raman_active": false, "kinetic_energy": "O 100%"}, {"frequency_cm-1": 227, "symmetry": "Eu (⊥ c)", "relative_intensity": 1, "raman_active": false, "kinetic_energy": "O 96%"}, {"frequency_cm-1": 227, "symmetry": "A2u (∥ c)", "relative_intensity": 0, "raman_active": false, "kinetic_energy": "O 100%"}, {"frequency_cm-1": 247, "symmetry": "A1u", "relative_intensity": null, "raman_active": false, "kinetic_energy": "Nb 79%, O 16%"}, {"frequency_cm-1": 269, "symmetry": "Eg", "relative_intensity": null, "raman_active": true, "kinetic_energy": "O 99%"}, {"frequency_cm-1": 281, "symmetry": "A1g", "relative_intensity": null, "raman_active": true, "kinetic_energy": "O 100%"}, {"frequency_cm-1": 282, "symmetry": "Eu (⊥ c)", "relative_intensity": 2, "raman_active": false, "kinetic_energy": "O 64%, Cu 34%"}, {"frequency_cm-1": 284, "symmetry": "B1u", "relative_intensity": null, "raman_active": false, "kinetic_energy": "O 100%"}, {"frequency_cm-1": 284, "symmetry": "Eg", "relative_intensity": null, "raman_active": true, "kinetic_energy": "O 93%"}, {"frequency_cm-1": 295, "symmetry": "A2u (∥ c)", "relative_intensity": 32, "raman_active": false, "kinetic_energy": "O 61%, Nd 20%"}, {"frequency_cm-1": 299, "symmetry": "Eu (⊥ c)", "relative_intensity": 2, "raman_active": false, "kinetic_energy": "Cu 64%, O 30%"}, {"frequency_cm-1": 303, "symmetry": "Eg", "relative_intensity": null, "raman_active": true, "kinetic_energy": "Cu 84%"}, {"frequency_cm-1": 311, "symmetry": "B2g", "relative_intensity": null, "raman_active": true, "kinetic_energy": "O 100%"}, {"frequency_cm-1": 337, "symmetry": "Eu (⊥ c)", "relative_intensity": 32, "raman_active": false, "kinetic_energy": "O 84%, Cu 16%"}, {"frequency_cm-1": 376, "symmetry": "Eg", "relative_intensity": null, "raman_active": true, "kinetic_energy": "O 89%"}, {"frequency_cm-1": 377, "symmetry": "Eu (⊥ c)", "relative_intensity": 5, "raman_active": false, "kinetic_energy": "Nb 74%, O 24%"}, {"frequency_cm-1": 408, "symmetry": "Eg", "relative_intensity": null, "raman_active": true, "kinetic_energy": "O 99%"}, {"frequency_cm-1": 416, "symmetry": "B2u", "relative_intensity": null, "raman_active": false, "kinetic_energy": "O 100%", "motion": "stretches Cu–O"}, {"frequency_cm-1": 417, "symmetry": "B1g", "relative_intensity": null, "raman_active": true, "kinetic_energy": "O 100%", "motion": "stretches Cu–O"}, {"frequency_cm-1": 421, "symmetry": "A1g", "relative_intensity": null, "raman_active": true, "kinetic_energy": "O 96%"}, {"frequency_cm-1": 422, "symmetry": "B2g", "relative_intensity": null, "raman_active": true, "kinetic_energy": "O 100%"}, {"frequency_cm-1": 436, "symmetry": "A2u (∥ c)", "relative_intensity": 0, "raman_active": false, "kinetic_energy": "O 85%"}, {"frequency_cm-1": 448, "symmetry": "B2g", "relative_intensity": null, "raman_active": true, "kinetic_energy": "O 100%"}, {"frequency_cm-1": 506, "symmetry": "B1u", "relative_intensity": null, "raman_active": false, "kinetic_energy": "O 100%"}, {"frequency_cm-1": 516, "symmetry": "A1u", "relative_intensity": null, "raman_active": false, "kinetic_energy": "O 87%", "motion": "stretches Cu–O and Nb–O"}, {"frequency_cm-1": 517, "symmetry": "Eu (⊥ c)", "relative_intensity": 32, "raman_active": false, "kinetic_energy": "O 100%", "motion": "stretches Nb–O"}, {"frequency_cm-1": 549, "symmetry": "A2g", "relative_intensity": null, "raman_active": false, "kinetic_energy": "O 100%", "motion": "stretches Cu–O"}, {"frequency_cm-1": 572, "symmetry": "Eg", "relative_intensity": null, "raman_active": true, "kinetic_energy": "O 88%", "motion": "stretches Cu–O"}, {"frequency_cm-1": 573, "symmetry": "B1g", "relative_intensity": null, "raman_active": true, "kinetic_energy": "O 100%", "motion": "stretches Nb–O"}, {"frequency_cm-1": 574, "symmetry": "Eu (⊥ c)", "relative_intensity": 41, "raman_active": false, "kinetic_energy": "O 88%", "motion": "stretches Cu–O"}, {"frequency_cm-1": 612, "symmetry": "A1u", "relative_intensity": null, "raman_active": false, "kinetic_energy": "O 97%", "motion": "stretches Cu–O"}, {"frequency_cm-1": 614, "symmetry": "A2g", "relative_intensity": null, "raman_active": false, "kinetic_energy": "O 100%", "motion": "stretches Cu–O"}, {"frequency_cm-1": 629, "symmetry": "A2u (∥ c)", "relative_intensity": 39, "raman_active": false, "kinetic_energy": "O 80%, Nb 19%", "motion": "stretches Nb–O"}, {"frequency_cm-1": 716, "symmetry": "A1g", "relative_intensity": null, "raman_active": true, "kinetic_energy": "O 99%", "motion": "stretches Nb–O and Cu–O"}, {"frequency_cm-1": 851, "symmetry": "A2g", "relative_intensity": null, "raman_active": false, "kinetic_energy": "O 100%", "motion": "stretches Nb–O"}]}}, "structure": {"cell": {"a": 5.487, "c": 23.42}, "sites": [["Sr", "8g", 0, 0.5, 0.099], ["Nd", "4b", 0, 0.5, 0.25], ["Cu", "8f", 0, 0, 0.1779], ["Nb", "4c", 0, 0, 0], ["O", "8f", 0, 0, 0.0832], ["O", "8h", 0.1852, 0.6852, 0], ["O", "16l", 0.2484, 0.7484, 0.3162]], "relaxed_in": "r²SCAN", "starting_structure": "a calculated one from the Open Quantum Materials Database"}, "ground_state": {"method": "r²SCAN", "program": "our DFT code", "energy_above_hull_meV_per_atom": 0, "magnetic_order_without_4f_moments": "antiferromagnetic"}, "notes_on_the_results": {"notes": ["The mode at 100i cm⁻¹ would give the strongest line if its frequency were real. No line or strength counts as a value, since the structure is unstable.", "The Born charges, as means over directions and each element's atoms, are 2.65 for Sr, 3.95 for Nd, 2.03 for Cu, 7.68 for Nb and −2.62 for O. A line's dipole needn't follow from the mean Born charges, since their principal values run from 1.27 to 2.41 for Cu and from −6.03 to −1.47 for O.", "An imaginary frequency means that in r²SCAN the crystal would distort along that vibration. Moving the atoms along the vibration at 100i cm⁻¹ would lower the space group to Ima2 or Fmm2, or further, depending on how its components are combined.", "The remaining notes are on the crystal's structure and ground state.", "Without a U, the gap in r²SCAN of a compound with moments on an open d shell can be several times too narrow."]}, "run_times": {"this_property": ["Our DFT code, r²SCAN finite-difference Γ-point phonons with their ground state (28 atoms, 64 k-points, spin-polarised): 38 min on 16 vCPUs (Intel Xeon).", "Our DFT code, r²SCAN single point with Berry-phase polarisation, 21 runs (28 atoms, 7×7×7 k-mesh, spin-polarised): 46 s to 6.9 min each on 16 vCPUs, summing to 64 min.", "Our DFT code, HSE06 single point (28 atoms, 25 k-points, spin-polarised): 12 min on 16 vCPUs (Intel Xeon).", "Our DFT code, HSE06 DFPT permittivity and Born charges with their ground state (28 atoms, 25 k-points, spin-polarised): 26 min on 32 vCPUs (Intel Xeon).", "Together these used 44 vCPU-hours."]}}